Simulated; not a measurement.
{"formula": "Ti6Ir5Ga", "space_group": "C2/m", "property": "Bader charges", "method": {"name": "r²SCAN, with Bader's analysis of the density", "program": "our DFT code", "known_error": "In our tests on over 100 crystals, our DFT code's and VASP's mean charges of an element differed by 0.01 e in the median, and by about 0.3 e at most, in perchlorates, where our DFT code's match a calculation with all the electrons."}, "notes": ["Sites are numbered by element in the order of the structure's list, and are given only where an element's atoms differ by 0.05 e or more.", "A Bader charge is not an oxidation state: in a salt it's usually smaller, and in an alloy it also counts how the atoms share the space.", "Our own script averages the atoms' charges, and gives any maximum of the density on a bond between two like atoms of a non-metal or metalloid to those atoms.", "Electrons between the atoms, as in an electride, count as an atom's unless the density has a maximum there.", "The values leave out spin–orbit coupling.", "The remaining notes are on the crystal's structure and ground state.", "r²SCAN can give a metal moments that are too large, or that the real one lacks, and can choose the wrong order."], "structure": {"cell": {"a": 13.7, "b": 5.934, "c": 4.528, "beta": 101.92}, "sites": [["Ti", "4g", 0, 0.2495, 0], ["Ti", "8j", 0.1759, 0.248, 0.6334], ["Ir", "2c", 0, 0, 0.5], ["Ir", "4i", 0.158, 0, 0.117], ["Ir", "4i", 0.3443, 0, 0.8926], ["Ga", "2d", 0, 0.5, 0.5]], "relaxed_in": "r²SCAN", "starting_structure": "a calculated one from the Alexandria database"}, "values": {"mean_charges_e": {"Ti": 1.46, "Ir": -1.68, "Ga": -0.37}, "charges_of_unlike_sites_e": {"Ti1": 1.52, "Ti2": 1.43, "Ir1": -1.73, "Ir2": -1.54, "Ir3": -1.78}, "mean_basin_volumes_Å3": {"Ti": 9.2, "Ir": 21.7, "Ga": 15.9}}, "ground_state": {"method": "r²SCAN", "program": "our DFT code", "energy_above_hull_meV_per_atom": 10, "magnetic_order": "antiferromagnetic"}, "run_times": {"this_property": ["Our DFT code, r²SCAN single point with Bader charges (24 atoms, 288 k-points, spin-polarised): 88 s on 16 vCPUs (AMD EPYC)."]}}